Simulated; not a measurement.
{"series": "dissociative adsorption, as the site changes (reaction: SiH₂Cl₂(g) → SiH₂Cl* + Cl*; crystal: Si; face: (001)-2×1; cover of the other sites: H; site's atoms: Ge and Ge)", "what_changes": "the site", "about": "These values are gathered from the members' own records, and the series may have further members that aren't given here. A pair of members is compared in the methods that have both. The methods disagree on it if two put it in opposite orders, each by more than any stated margin, and it's otherwise too close to tell if one is within that margin. Signs are counted likewise. A percentage is null where the mean size is within the margin. Agreement between methods doesn't show that they're right.", "quantities": [{"quantity": "the barrier from the lowest earlier minimum on the surface to the saddle, in eV", "methods_and_checks": ["Plane-wave PAW DFT on slabs in the DFT code, with no zero-point terms. A learned potential proposed the structures, r²SCAN+rVV10 converged them, and any other method is a single point on those. This sort of step missed our check against measurements. Against 3 measured activation energies of hydrides' and HCl's sticking on Si(001) and Ge(001), with zero-point terms added and the lowest of our mechanisms for each, r²SCAN+rVV10 was off by 0.33 eV on average (98% of their mean size), and too low in each. On the same structures the error was 0.26 eV (77%) in HSE06-D3(BJ), 0.21 eV (62%) in rev-vdW-DF2, 0.19 eV (57%) in RPBE. An apparent activation energy of sticking is only a rough measure of the saddle's energy from the gas. RPBE has no dispersion term, so can put a state that dispersion binds, as it does a large adsorbed molecule, far too high. The methods' agreement is therefore also counted without it."], "members": [{"member": "at neighbouring atoms of two dimers in one row (bare Ge and bare Ge)", "note": "Its own record lists a doubt.", "r²SCAN+rVV10": 0.2, "HSE06-D3(BJ)": 0.19, "rev-vdW-DF2": 0.28, "RPBE": 0.37}, {"member": "at the two atoms of one dimer (bare Ge and bare Ge)", "r²SCAN+rVV10": 0.29, "HSE06-D3(BJ)": 0.3, "rev-vdW-DF2": 0.38, "RPBE": 0.44, "ωB97M-V": 0.42}], "agreement": {"margin": 0.03, "all methods but RPBE": {"on_each_member's_sign": {"agree": 2, "disagree": 0}, "on_each_pair's_order": {"agree": 1, "disagree": 0}}, "all methods": {"on_each_member's_sign": {"agree": 2, "disagree": 0}, "on_each_pair's_order": {"agree": 1, "disagree": 0}}, "HSE06-D3(BJ) against r²SCAN+rVV10": {"on_each_member's_sign": {"agree": 2, "disagree": 0}, "on_each_pair's_order": {"agree": 1, "disagree": 0}, "mean_difference": 0.0, "mean_absolute_difference_as_percent_of_the_mean_size": 4.1, "mean_absolute_difference_in_changes_between_members_as_percent_of_their_mean_size": 22.2}, "rev-vdW-DF2 against r²SCAN+rVV10": {"on_each_member's_sign": {"agree": 2, "disagree": 0}, "on_each_pair's_order": {"agree": 1, "disagree": 0}, "mean_difference": 0.085, "mean_absolute_difference_as_percent_of_the_mean_size": 34.7, "mean_absolute_difference_in_changes_between_members_as_percent_of_their_mean_size": 11.1}, "RPBE against r²SCAN+rVV10": {"on_each_member's_sign": {"agree": 2, "disagree": 0}, "on_each_pair's_order": {"agree": 1, "disagree": 0}, "mean_difference": 0.16, "mean_absolute_difference_as_percent_of_the_mean_size": 65.3, "mean_absolute_difference_in_changes_between_members_as_percent_of_their_mean_size": 22.2}}}, {"quantity": "the largest rise on the whole way from the reactants to the products, any desorption included, in eV", "methods_and_checks": ["Plane-wave PAW DFT on slabs in the DFT code, with no zero-point terms. A learned potential proposed the structures, r²SCAN+rVV10 converged them, and any other method is a single point on those. This sort of step missed our check against measurements. Against 3 measured activation energies of hydrides' and HCl's sticking on Si(001) and Ge(001), with zero-point terms added and the lowest of our mechanisms for each, r²SCAN+rVV10 was off by 0.33 eV on average (98% of their mean size), and too low in each. On the same structures the error was 0.26 eV (77%) in HSE06-D3(BJ), 0.21 eV (62%) in rev-vdW-DF2, 0.19 eV (57%) in RPBE. An apparent activation energy of sticking is only a rough measure of the saddle's energy from the gas. RPBE has no dispersion term, so can put a state that dispersion binds, as it does a large adsorbed molecule, far too high. The methods' agreement is therefore also counted without it."], "members": [{"member": "at neighbouring atoms of two dimers in one row (bare Ge and bare Ge)", "note": "Its own record lists a doubt.", "r²SCAN+rVV10": 0.2, "HSE06-D3(BJ)": 0.19, "rev-vdW-DF2": 0.28, "RPBE": 0.42}, {"member": "at the two atoms of one dimer (bare Ge and bare Ge)", "r²SCAN+rVV10": 0.29, "HSE06-D3(BJ)": 0.3, "rev-vdW-DF2": 0.38, "RPBE": 0.52, "ωB97M-V": 0.42}], "agreement": {"margin": 0.03, "all methods but RPBE": {"on_each_member's_sign": {"agree": 2, "disagree": 0}, "on_each_pair's_order": {"agree": 1, "disagree": 0}}, "all methods": {"on_each_member's_sign": {"agree": 2, "disagree": 0}, "on_each_pair's_order": {"agree": 1, "disagree": 0}}, "HSE06-D3(BJ) against r²SCAN+rVV10": {"on_each_member's_sign": {"agree": 2, "disagree": 0}, "on_each_pair's_order": {"agree": 1, "disagree": 0}, "mean_difference": 0.0, "mean_absolute_difference_as_percent_of_the_mean_size": 4.1, "mean_absolute_difference_in_changes_between_members_as_percent_of_their_mean_size": 22.2}, "rev-vdW-DF2 against r²SCAN+rVV10": {"on_each_member's_sign": {"agree": 2, "disagree": 0}, "on_each_pair's_order": {"agree": 1, "disagree": 0}, "mean_difference": 0.085, "mean_absolute_difference_as_percent_of_the_mean_size": 34.7, "mean_absolute_difference_in_changes_between_members_as_percent_of_their_mean_size": 11.1}, "RPBE against r²SCAN+rVV10": {"on_each_member's_sign": {"agree": 2, "disagree": 0}, "on_each_pair's_order": {"agree": 1, "disagree": 0}, "mean_difference": 0.225, "mean_absolute_difference_as_percent_of_the_mean_size": 91.8, "mean_absolute_difference_in_changes_between_members_as_percent_of_their_mean_size": 11.1}}}, {"quantity": "the saddle's energy from the gas, in eV", "methods_and_checks": ["Plane-wave PAW DFT on slabs in the DFT code, with no zero-point terms. A learned potential proposed the structures, r²SCAN+rVV10 converged them, and any other method is a single point on those. This sort of step missed our check against measurements. Against 3 measured activation energies of hydrides' and HCl's sticking on Si(001) and Ge(001), with zero-point terms added and the lowest of our mechanisms for each, r²SCAN+rVV10 was off by 0.33 eV on average (98% of their mean size), and too low in each. On the same structures the error was 0.26 eV (77%) in HSE06-D3(BJ), 0.21 eV (62%) in rev-vdW-DF2, 0.19 eV (57%) in RPBE. An apparent activation energy of sticking is only a rough measure of the saddle's energy from the gas. RPBE has no dispersion term, so can put a state that dispersion binds, as it does a large adsorbed molecule, far too high. The methods' agreement is therefore also counted without it."], "members": [{"member": "at neighbouring atoms of two dimers in one row (bare Ge and bare Ge)", "note": "Its own record lists a doubt.", "r²SCAN+rVV10": -0.21, "HSE06-D3(BJ)": -0.39, "rev-vdW-DF2": -0.31, "RPBE": 0.42}, {"member": "at the two atoms of one dimer (bare Ge and bare Ge)", "r²SCAN+rVV10": -0.13, "HSE06-D3(BJ)": -0.23, "rev-vdW-DF2": -0.01, "RPBE": 0.52, "ωB97M-V": -0.1}], "agreement": {"margin": 0.03, "all methods but RPBE": {"on_each_member's_sign": {"agree": 1, "disagree": 0, "too_close_to_tell": 1}, "on_each_pair's_order": {"agree": 1, "disagree": 0}}, "all methods": {"on_each_member's_sign": {"agree": 0, "disagree": 2}, "on_each_pair's_order": {"agree": 1, "disagree": 0}}, "HSE06-D3(BJ) against r²SCAN+rVV10": {"on_each_member's_sign": {"agree": 2, "disagree": 0}, "on_each_pair's_order": {"agree": 1, "disagree": 0}, "mean_difference": -0.14, "mean_absolute_difference_as_percent_of_the_mean_size": 82.4, "mean_absolute_difference_in_changes_between_members_as_percent_of_their_mean_size": 100.0}, "rev-vdW-DF2 against r²SCAN+rVV10": {"on_each_member's_sign": {"agree": 1, "disagree": 0, "too_close_to_tell": 1}, "on_each_pair's_order": {"agree": 1, "disagree": 0}, "mean_difference": 0.01, "mean_absolute_difference_as_percent_of_the_mean_size": 64.7, "mean_absolute_difference_in_changes_between_members_as_percent_of_their_mean_size": 275.0}, "RPBE against r²SCAN+rVV10": {"on_each_member's_sign": {"agree": 0, "disagree": 2}, "on_each_pair's_order": {"agree": 1, "disagree": 0}, "mean_difference": 0.64, "mean_absolute_difference_as_percent_of_the_mean_size": 376.5, "mean_absolute_difference_in_changes_between_members_as_percent_of_their_mean_size": 25.0}}}, {"quantity": "the adsorption energy, in eV", "methods_and_checks": ["Plane-wave PAW DFT on slabs in the DFT code, with no zero-point terms. A learned potential proposed the structures, r²SCAN+rVV10 converged them, and any other method is a single point on those. This sort of step missed our check against measurements. Against 3 measured activation energies of hydrides' and HCl's sticking on Si(001) and Ge(001), with zero-point terms added and the lowest of our mechanisms for each, r²SCAN+rVV10 was off by 0.33 eV on average (98% of their mean size), and too low in each. On the same structures the error was 0.26 eV (77%) in HSE06-D3(BJ), 0.21 eV (62%) in rev-vdW-DF2, 0.19 eV (57%) in RPBE. An apparent activation energy of sticking is only a rough measure of the saddle's energy from the gas. RPBE has no dispersion term, so can put a state that dispersion binds, as it does a large adsorbed molecule, far too high. The methods' agreement is therefore also counted without it."], "members": [{"member": "at neighbouring atoms of two dimers in one row (bare Ge and bare Ge)", "note": "Its own record lists a doubt.", "r²SCAN+rVV10": -0.41, "HSE06-D3(BJ)": -0.59, "rev-vdW-DF2": -0.59, "RPBE": 0.04}, {"member": "at the two atoms of one dimer (bare Ge and bare Ge)", "r²SCAN+rVV10": -0.41, "HSE06-D3(BJ)": -0.53, "rev-vdW-DF2": -0.39, "RPBE": 0.08, "ωB97M-V": -0.53}], "agreement": {"margin": 0.03, "all methods but RPBE": {"on_each_member's_sign": {"agree": 2, "disagree": 0}, "on_each_pair's_order": {"agree": 0, "disagree": 0, "too_close_to_tell": 1}}, "all methods": {"on_each_member's_sign": {"agree": 0, "disagree": 2}, "on_each_pair's_order": {"agree": 0, "disagree": 0, "too_close_to_tell": 1}}, "HSE06-D3(BJ) against r²SCAN+rVV10": {"on_each_member's_sign": {"agree": 2, "disagree": 0}, "on_each_pair's_order": {"agree": 0, "disagree": 0, "too_close_to_tell": 1}, "mean_difference": -0.15, "mean_absolute_difference_as_percent_of_the_mean_size": 36.6, "mean_absolute_difference_in_changes_between_members_as_percent_of_their_mean_size": null}, "rev-vdW-DF2 against r²SCAN+rVV10": {"on_each_member's_sign": {"agree": 2, "disagree": 0}, "on_each_pair's_order": {"agree": 0, "disagree": 0, "too_close_to_tell": 1}, "mean_difference": -0.08, "mean_absolute_difference_as_percent_of_the_mean_size": 24.4, "mean_absolute_difference_in_changes_between_members_as_percent_of_their_mean_size": null}, "RPBE against r²SCAN+rVV10": {"on_each_member's_sign": {"agree": 0, "disagree": 2}, "on_each_pair's_order": {"agree": 0, "disagree": 0, "too_close_to_tell": 1}, "mean_difference": 0.47, "mean_absolute_difference_as_percent_of_the_mean_size": 114.6, "mean_absolute_difference_in_changes_between_members_as_percent_of_their_mean_size": null}}}, {"quantity": "the reaction energy, in eV", "methods_and_checks": ["Plane-wave PAW DFT on slabs in the DFT code, with no zero-point terms. A learned potential proposed the structures, r²SCAN+rVV10 converged them, and any other method is a single point on those. This sort of step missed our check against measurements. Against 3 measured activation energies of hydrides' and HCl's sticking on Si(001) and Ge(001), with zero-point terms added and the lowest of our mechanisms for each, r²SCAN+rVV10 was off by 0.33 eV on average (98% of their mean size), and too low in each. On the same structures the error was 0.26 eV (77%) in HSE06-D3(BJ), 0.21 eV (62%) in rev-vdW-DF2, 0.19 eV (57%) in RPBE. An apparent activation energy of sticking is only a rough measure of the saddle's energy from the gas. RPBE has no dispersion term, so can put a state that dispersion binds, as it does a large adsorbed molecule, far too high. The methods' agreement is therefore also counted without it."], "members": [{"member": "at neighbouring atoms of two dimers in one row (bare Ge and bare Ge)", "note": "Its own record lists a doubt.", "r²SCAN+rVV10": -1.9, "HSE06-D3(BJ)": -2.15, "rev-vdW-DF2": -1.84, "RPBE": -1.14}, {"member": "at the two atoms of one dimer (bare Ge and bare Ge)", "r²SCAN+rVV10": -1.68, "HSE06-D3(BJ)": -1.87, "rev-vdW-DF2": -1.44, "RPBE": -0.86, "ωB97M-V": -1.79}], "agreement": {"margin": 0.03, "all methods but RPBE": {"on_each_member's_sign": {"agree": 2, "disagree": 0}, "on_each_pair's_order": {"agree": 1, "disagree": 0}}, "all methods": {"on_each_member's_sign": {"agree": 2, "disagree": 0}, "on_each_pair's_order": {"agree": 1, "disagree": 0}}, "HSE06-D3(BJ) against r²SCAN+rVV10": {"on_each_member's_sign": {"agree": 2, "disagree": 0}, "on_each_pair's_order": {"agree": 1, "disagree": 0}, "mean_difference": -0.22, "mean_absolute_difference_as_percent_of_the_mean_size": 12.3, "mean_absolute_difference_in_changes_between_members_as_percent_of_their_mean_size": 27.3}, "rev-vdW-DF2 against r²SCAN+rVV10": {"on_each_member's_sign": {"agree": 2, "disagree": 0}, "on_each_pair's_order": {"agree": 1, "disagree": 0}, "mean_difference": 0.15, "mean_absolute_difference_as_percent_of_the_mean_size": 8.4, "mean_absolute_difference_in_changes_between_members_as_percent_of_their_mean_size": 81.8}, "RPBE against r²SCAN+rVV10": {"on_each_member's_sign": {"agree": 2, "disagree": 0}, "on_each_pair's_order": {"agree": 1, "disagree": 0}, "mean_difference": 0.79, "mean_absolute_difference_as_percent_of_the_mean_size": 44.1, "mean_absolute_difference_in_changes_between_members_as_percent_of_their_mean_size": 27.3}}}]}